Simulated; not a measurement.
{"formula": "Hf2MnFe", "space_group": "P4/mmm", "property": "relaxed structure and formation energy", "method": {"name": "r²SCAN", "program": "our DFT code", "known_error": "On magnetic metals in our tests, it missed measured formation enthalpies by 0.08 eV per atom and volumes by 2% on average. Its competing phases and elements may have used any of our builds. Put on one zero, their energies agreed within 0.13 meV per atom in nine of ten, but about one magnetic run in fifty ended in another state."}, "notes": ["A learned potential took the relaxation's first steps, and DFT finished it. No distortion of lower symmetry was looked for, except any that an order of spins or orbitals brings, so the crystal may be unstable against one.", "The values with spin–orbit coupling rest on a further run, with no atom moved and the spins started along c. All the others leave it out. In our tests on six compounds, our DFT code and VASP differed by 0.01 eV per atom on average in the coupling's effect on the formation energy.", "The hull is built from a list of measured and predicted phases of these elements, in the same method. Most of those were relaxed by a learned potential and then loosely by DFT, which in a few left the potential's cell as it was.", "In our tests the cohesive energies of 22 transition metals missed by 0.4 eV per atom on average, and a compound carries its elements' errors in proportion.", "The states at the Fermi level are averaged over about 0.1 eV.", "r²SCAN puts the magnetic metals Cr, Fe and Co too low in energy beside many of their compounds, so one that has been made can seem unstable, most of all where that element is among its competing phases. In our tests, the formation energies of CoSb, Co₂P, Zr₂Co, HfCo₂, FeGe, FeSi and Cr₃Si lay about 0.1 to 0.2 eV per atom above measured ones, but those of Pt's alloys with Cr or Fe (CrPt₃, FePt, FePt₃ and Fe₃Pt) lay about as far below.", "r²SCAN can give a metal moments that are too large, or that the real one lacks, and can choose the wrong order."], "values": {"formation_energy_eV_per_atom": -0.042, "energy_above_hull_meV_per_atom": 126, "cohesive_energy_eV_per_atom": 5.2, "band_gap_eV": 0.0, "states_at_fermi_level_per_eV_per_atom": 1.11, "unenhanced_sommerfeld_coefficient_mJ_per_K2_per_mol_of_atoms": 2.62, "density_g_per_cm3": 11.49, "volume_Å3_per_atom": 16.9, "magnetic_order": "ferromagnetic", "kind_of_order_is_decided_in_this_method": true, "net_moment_μB_per_formula_unit": 3.3, "formation_energy_with_spin_orbit_eV_per_atom": -0.055, "band_gap_with_spin_orbit_eV": 0.0, "states_at_fermi_level_with_spin_orbit_per_eV_per_atom": 1.03, "dimensions_of_bonding": 3, "is_polar": false, "nearest_neighbours_Å": {"Hf–Fe": 2.8, "Hf–Mn": 2.8}, "neighbours": {"Hf": "4 Mn at 2.80 Å, 4 Fe at 2.80 Å and 6 Hf (4 at 3.23 and 2 at 3.24 Å)", "Mn": "8 Hf at 2.80 Å, 4 Fe at 3.23 Å and 2 Mn at 3.24 Å", "Fe": "8 Hf at 2.80 Å, 4 Mn at 3.23 Å and 2 Fe at 3.24 Å"}, "lowest_mixture_of_other_formulas": [{"formula": "HfFe2", "space_group": "Fd-3m", "share_of_atoms": 0.375, "formation_energy_eV_per_atom": -0.256, "structure_is_from": "the Materials Project"}, {"formula": "HfMn2", "space_group": "P6_3/mmc", "share_of_atoms": 0.375, "formation_energy_eV_per_atom": -0.192, "structure_is_from": "the Materials Project"}, {"formula": "Hf", "share_of_atoms": 0.25}], "energy_above_that_mixture_meV_per_atom": 126}, "structure": {"cell": {"a": 4.567, "c": 3.241}, "sites": [["Hf", "2e", 0, 0.5, 0.5], ["Mn", "1a", 0, 0, 0], ["Fe", "1c", 0.5, 0.5, 0]], "relaxed_in": "r²SCAN", "before_relaxation": {"source": "a calculated one from the Alexandria database", "space_group": "P4/mmm", "cell": {"a": 4.451, "c": 3.139}, "sites": [["Hf", "2e", 0, 0.5, 0.5], ["Mn", "1a", 0, 0, 0], ["Fe", "1c", 0.5, 0.5, 0]]}}, "notes_on_the_results": {"notes": ["The formation energy is relative to hcp Hf, antiferromagnetic δ-Mn (lower in r²SCAN than its usual form) and ferromagnetic bcc Fe.", "Another structure of this formula, one built by analogy with a form of Hf₂TcFe, in space group Fm-3m, lies 11 meV per atom below the crystal. That structure has a formation energy of −0.053 eV per atom and 17.1 Å³ per atom, and is listed with 4 atoms in its primitive cell. On its own mesh of k-points, that structure's gap is zero in r²SCAN."]}, "run_times": {"relaxation_and_ground_state": ["The learned potential PET-OMat, first guess at the structure, which DFT may not use (4 atoms): 12 s on 4 vCPUs (AMD EPYC).", "Our DFT code, r²SCAN single point, 21 runs: from 7 s (4 atoms, 784 k-points, spin-polarised, light settings) to 66 s (8 atoms, 350 k-points, spin-polarised, light settings) on 4 vCPUs, summing to 8.9 min.", "Our DFT code, r²SCAN single point, 5 runs (spin-polarised): from 16 s (16 atoms, 200 k-points, light settings) to 46 s (8 atoms, 1,728 k-points) on 16 vCPUs (Intel Xeon), summing to 2.6 min.", "Our DFT code, r²SCAN relaxation, 2 runs (4 atoms, spin-polarised): 20 s (588 k-points, 4 steps) and 25 s (504 k-points, 6 steps) on 4 vCPUs (Intel Xeon).", "Our DFT code, r²SCAN relaxation, 7 runs (spin-polarised): from 21 s (8 atoms, 300 k-points, 7 steps) to 53 s (8 atoms, 640 k-points, 4 steps) on 16 vCPUs (Intel Xeon), summing to 4.0 min.", "Our DFT code, r²SCAN single point, 2 runs (spin-polarised, light settings): 1.7 min (8 atoms, 392 k-points) and 5.5 min (16 atoms, 200 k-points) on 16 vCPUs (Intel Xeon).", "Our DFT code, r²SCAN single point, 6 runs (spin-polarised, light settings): from 25 s (4 atoms, 576 k-points) to 7.6 min (8 atoms, 512 k-points) on 4 vCPUs, summing to 11 min.", "Our DFT code, r²SCAN single point with band energies (4 atoms, 3,146 k-points, bands at 273 k-points, spin-polarised): 18 s on 16 vCPUs (Intel Xeon).", "Our DFT code, r²SCAN single point with density of states (4 atoms, 2,000 k-points, spin-polarised): 51 s on 4 vCPUs (Intel Xeon).", "Our DFT code, r²SCAN+SOC single point with density of states (4 atoms, 2,000 k-points): 71 s on 16 vCPUs (Intel Xeon).", "Together these used 5.5 vCPU-hours."]}}